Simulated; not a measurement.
{"material": "Ta(110) on Ti₅Si₃(10−10) (Mn₅Si₃ structure)", "family": "metal films on silicides and a germanide", "design": {"metal": "Ta(110)", "substrate": "Ti5Si3(10-10)"}, "interface": "Ta(110) on Ti₅Si₃(10−10) (Mn₅Si₃ structure)", "metal_structure": "bcc", "model": "A clean film on a clean face, at 0 K. It is strained to a common cell with at least six of its atoms to a layer, and never to a smaller one or a multiple of that, even where the two lattices match, so it usually meets the face at many different sites. The work of adhesion is the work to part them, or twice the metal's surface energy if that is less. The contact angle follows from it by the Young–Dupré equation.", "method": "r²SCAN+rVV10 with PAW at 450 eV, in the DFT code. The learned potential PET-MAD searched for the face's reconstruction and the film's placing, and DFT relaxed the lowest that it found, with the ceramic's lower half held and the film's outer layers rigid. There is no dipole correction. Each material's crystal and surface energy, and an insulator's band edges, were calculated once beforehand, and aren't among this design's timed runs.", "check_against_measurements": {"summary": "No measurement of wetting was found for these crystals, so the values are unchecked. On insulating oxides and halides, the same method's changes were 0.73 J/m² off, against 0.84 for predicting none.", "properties": {}}, "work_of_adhesion_J_per_m2": 4.37, "work_to_part_J_per_m2": 4.37, "work_to_part_before_sides_relax_J_per_m2": 4.68, "work_to_part_by_PET_MAD_J_per_m2": 3.99, "given_back_as_sides_relax_J_per_m2": {"film": 0.16, "ceramic": 0.15}, "contact_angle_degrees": 58, "metal_surface_energy_J_per_m2": 2.86, "ceramic_surface_energy_mean_of_both_faces_J_per_m2": 2.5, "first_layer_above_highest_ceramic_atom_angstrom": 1.97, "first_layer_to_nearest_ceramic_atom": {"Ta–Si": {"least_angstrom": 2.56, "mean_angstrom": 2.66, "film_atoms": 10, "film_atoms_near_the_least": 10, "near_means_within_angstrom": 0.35}, "Ta–Ti": {"least_angstrom": 2.62, "mean_angstrom": 2.9, "film_atoms": 10, "film_atoms_near_the_least": 5, "near_means_within_angstrom": 0.35}}, "in_the_top_angstrom_of_a_cell_of_the_bare_face": "2 Si and 4 Ti", "area_angstrom2": 75.8, "film_principal_strains": [0.0615, -0.07], "angle_as_laid_between_film_shortest_in_plane_bond_and_face_shortest_repeat_degrees": 16.2, "k_mesh": [3, 3, 1], "crystals": ["Ti₅Si₃ is indexed in P63/mcm, with a = 7.432 Å, c = 5.100 Å, as DFT relaxed it. It started from the Crystallography Open Database's entry 1541130, which PET-MAD relaxed first."], "structure_relaxed_by_PET_MAD": {"cell_angstrom": [[-7.432, 5.1, 0.0], [-7.432, -5.1, 0.0], [0.0, 0.0, 31.62]], "elements": ["Si", "Si", "Si", "Si", "Ti", "Ti", "Ti", "Ti", "Ti", "Ti", "Ti", "Ti", "Si", "Si", "Ti", "Ti", "Ti", "Ti", "Si", "Si", "Ti", "Ti", "Ti", "Ti", "Ti", "Ti", "Ti", "Ti", "Si", "Si", "Si", "Si", "Si", "Si", "Si", "Si", "Ti", "Ti", "Ti", "Ti", "Ti", "Ti", "Ti", "Ti", "Si", "Si", "Ti", "Ti", "Ti", "Ti", "Si", "Si", "Ti", "Ti", "Ti", "Ti", "Ti", "Ti", "Ti", "Ti", "Si", "Si", "Si", "Si", "Ta", "Ta", "Ta", "Ta", "Ta", "Ta", "Ta", "Ta", "Ta", "Ta", "Ta", "Ta", "Ta", "Ta", "Ta", "Ta", "Ta", "Ta", "Ta", "Ta", "Ta", "Ta", "Ta", "Ta", "Ta", "Ta", "Ta", "Ta", "Ta", "Ta", "Ta", "Ta", "Ta", "Ta", "Ta", "Ta", "Ta", "Ta", "Ta", "Ta"], "positions_angstrom": [[-5.969, 1.273, 5.5], [-5.969, -3.827, 5.5], [-8.896, -1.276, 5.5], [-8.896, 3.825, 5.5], [-3.716, -0.001, 5.896], [-11.148, -0.001, 5.896], [-3.718, 2.549, 5.88], [-3.718, -2.551, 5.88], [-6.492, 3.821, 6.388], [-6.492, -1.279, 6.388], [-8.374, -3.824, 6.388], [-8.374, 1.277, 6.388], [-11.969, -1.28, 8.013], [-4.537, -1.28, 8.013], [-5.578, 1.273, 8.05], [-5.578, -3.828, 8.05], [-9.289, -1.273, 8.05], [-1.857, -1.273, 8.05], [-2.897, 1.278, 8.013], [-10.329, 1.278, 8.013], [-8.357, -3.824, 9.636], [-8.357, 1.276, 9.636], [-6.508, 3.825, 9.636], [-6.508, -1.275, 9.636], [-3.716, -0.0, 10.157], [-11.148, -0.0, 10.157], [-3.716, 2.55, 10.16], [-3.716, -2.55, 10.16], [-8.889, -1.275, 10.553], [-8.889, 3.825, 10.553], [-5.974, 1.275, 10.553], [-5.974, -3.825, 10.553], [-2.262, 1.276, 11.935], [-9.692, 1.275, 11.949], [-12.601, -1.272, 11.952], [-5.173, -1.271, 11.919], [-0.004, -0.002, 12.321], [-7.429, 0.005, 12.351], [-7.437, -2.543, 12.334], [-7.425, 2.547, 12.333], [-10.222, -1.275, 12.865], [-2.793, -1.28, 12.853], [-4.635, 1.276, 12.853], [-12.074, 1.28, 12.85], [-8.266, -1.268, 14.495], [-8.235, 3.804, 14.452], [-1.91, 1.277, 14.47], [-9.347, 1.269, 14.51], [-12.928, -1.277, 14.515], [-5.543, -1.272, 14.42], [-6.58, 1.304, 14.499], [-6.63, -3.84, 14.441], [-4.661, 1.327, 16.336], [-12.191, 1.236, 16.18], [-10.12, -1.238, 16.345], [-2.662, -1.276, 16.224], [-0.072, -0.012, 16.536], [-7.366, 0.028, 16.596], [-7.254, -2.51, 16.555], [-7.515, 2.532, 16.62], [-12.624, -1.287, 17.102], [-5.066, -1.214, 16.832], [-2.15, 1.407, 16.993], [-9.81, 1.239, 17.059], [-21.144, 2.509, 19.13], [-17.521, -0.041, 19.034], [-18.335, 2.52, 18.994], [-18.816, 5.148, 18.997], [-14.29, 0.028, 19.116], [-15.436, 2.443, 19.1], [-16.003, 5.06, 19.085], [-12.187, 2.527, 18.99], [-20.527, -0.051, 19.063], [-16.58, -2.486, 19.128], [-22.292, 1.246, 21.45], [-18.584, -1.298, 21.4], [-19.335, 1.251, 21.411], [-20.038, 3.815, 21.434], [-15.58, -1.282, 21.455], [-16.371, 1.246, 21.406], [-17.109, 3.799, 21.406], [-13.349, 1.265, 21.41], [-14.134, 3.792, 21.418], [-10.379, 1.267, 21.424], [-21.177, 2.529, 23.79], [-17.461, -0.021, 23.79], [-18.204, 2.529, 23.79], [-18.947, 5.079, 23.79], [-14.488, -0.021, 23.79], [-15.231, 2.529, 23.79], [-15.975, 5.079, 23.79], [-12.259, 2.529, 23.79], [-20.434, -0.021, 23.79], [-16.718, -2.571, 23.79], [-22.292, 1.254, 26.12], [-18.576, -1.296, 26.12], [-19.319, 1.254, 26.12], [-20.062, 3.804, 26.12], [-15.603, -1.296, 26.12], [-16.346, 1.254, 26.12], [-17.089, 3.804, 26.12], [-13.374, 1.254, 26.12], [-14.117, 3.804, 26.12], [-10.401, 1.254, 26.12]]}, "structure_relaxed_by_DFT": {"cell_angstrom": [[-7.432, 5.1, 0.0], [-7.432, -5.1, 0.0], [0.0, 0.0, 31.62]], "elements": ["Si", "Si", "Si", "Si", "Ti", "Ti", "Ti", "Ti", "Ti", "Ti", "Ti", "Ti", "Si", "Si", "Ti", "Ti", "Ti", "Ti", "Si", "Si", "Ti", "Ti", "Ti", "Ti", "Ti", "Ti", "Ti", "Ti", "Si", "Si", "Si", "Si", "Si", "Si", "Si", "Si", "Ti", "Ti", "Ti", "Ti", "Ti", "Ti", "Ti", "Ti", "Si", "Si", "Ti", "Ti", "Ti", "Ti", "Si", "Si", "Ti", "Ti", "Ti", "Ti", "Ti", "Ti", "Ti", "Ti", "Si", "Si", "Si", "Si", "Ta", "Ta", "Ta", "Ta", "Ta", "Ta", "Ta", "Ta", "Ta", "Ta", "Ta", "Ta", "Ta", "Ta", "Ta", "Ta", "Ta", "Ta", "Ta", "Ta", "Ta", "Ta", "Ta", "Ta", "Ta", "Ta", "Ta", "Ta", "Ta", "Ta", "Ta", "Ta", "Ta", "Ta", "Ta", "Ta", "Ta", "Ta", "Ta", "Ta"], "positions_angstrom": [[-5.969, 1.273, 5.5], [-5.969, -3.827, 5.5], [-8.896, -1.276, 5.5], [-8.896, 3.825, 5.5], [-3.716, -0.001, 5.896], [-11.148, -0.001, 5.896], [-3.718, 2.549, 5.88], [-3.718, -2.551, 5.88], [-6.492, 3.821, 6.388], [-6.492, -1.279, 6.388], [-8.374, -3.824, 6.388], [-8.374, 1.277, 6.388], [-11.969, -1.28, 8.013], [-4.537, -1.28, 8.013], [-5.578, 1.273, 8.05], [-5.578, -3.828, 8.05], [-9.289, -1.273, 8.05], [-1.857, -1.273, 8.05], [-2.897, 1.278, 8.013], [-10.329, 1.278, 8.013], [-8.357, -3.824, 9.636], [-8.357, 1.276, 9.636], [-6.508, 3.825, 9.636], [-6.508, -1.275, 9.636], [-3.716, -0.0, 10.157], [-11.148, -0.0, 10.157], [-3.716, 2.55, 10.16], [-3.716, -2.55, 10.16], [-8.889, -1.275, 10.553], [-8.889, 3.825, 10.553], [-5.974, 1.275, 10.553], [-5.974, -3.825, 10.553], [-2.257, 1.277, 11.934], [-9.688, 1.271, 11.947], [-12.595, -1.273, 11.947], [-5.168, -1.271, 11.919], [0.005, 0.002, 12.326], [-7.426, 0.004, 12.349], [-7.431, -2.542, 12.335], [-7.424, 2.547, 12.321], [-10.212, -1.274, 12.866], [-2.787, -1.273, 12.85], [-4.637, 1.28, 12.842], [-12.07, 1.279, 12.846], [-8.248, -1.27, 14.498], [-8.223, 3.806, 14.435], [-1.872, 1.283, 14.447], [-9.325, 1.276, 14.477], [-12.95, -1.264, 14.482], [-5.533, -1.26, 14.404], [-6.582, 1.317, 14.482], [-6.609, -3.829, 14.45], [-4.666, 1.334, 16.291], [-12.209, 1.24, 16.212], [-10.092, -1.236, 16.322], [-2.641, -1.292, 16.187], [-0.079, -0.022, 16.515], [-7.351, 0.053, 16.582], [-7.232, -2.49, 16.574], [-7.515, 2.532, 16.59], [-12.615, -1.29, 17.059], [-5.036, -1.183, 16.824], [-2.138, 1.417, 16.964], [-9.805, 1.23, 17.021], [-21.146, 2.5, 19.092], [-17.6, -0.074, 18.959], [-18.355, 2.502, 18.952], [-18.813, 5.141, 18.971], [-14.266, 0.04, 19.049], [-15.495, 2.428, 19.084], [-16.026, 5.063, 19.05], [-12.207, 2.509, 18.951], [-20.586, -0.083, 19.056], [-16.571, -2.481, 19.09], [-22.302, 1.242, 21.415], [-18.594, -1.317, 21.344], [-19.371, 1.243, 21.384], [-20.065, 3.825, 21.418], [-15.581, -1.283, 21.406], [-16.403, 1.217, 21.367], [-17.132, 3.774, 21.38], [-13.366, 1.268, 21.363], [-14.171, 3.786, 21.4], [-10.379, 1.263, 21.404], [-21.192, 2.523, 23.729], [-17.476, -0.027, 23.729], [-18.219, 2.523, 23.729], [-18.962, 5.073, 23.729], [-14.503, -0.027, 23.729], [-15.246, 2.523, 23.729], [-15.989, 5.073, 23.729], [-12.273, 2.523, 23.729], [-20.448, -0.027, 23.729], [-16.732, -2.578, 23.729], [-22.306, 1.248, 26.059], [-18.59, -1.302, 26.059], [-19.334, 1.248, 26.059], [-20.077, 3.798, 26.059], [-15.618, -1.302, 26.059], [-16.361, 1.248, 26.059], [-17.104, 3.798, 26.059], [-13.388, 1.248, 26.059], [-14.131, 3.798, 26.059], [-10.416, 1.248, 26.059]]}, "run_times": ["search of a film's placings with PET-MAD (104 atoms): 59 s on 16 vCPUs (AMD EPYC).", "r²SCAN+rVV10 relaxation of a slab, 5 runs (40 to 104 atoms): 36 to 373 s each on 16 vCPUs (AMD EPYC, Intel Xeon)."]}